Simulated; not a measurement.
{"material": "Sb(0001) on BN(110) (zinc blende structure)", "family": "metal films on covalent crystals", "design": {"metal": "Sb(0001)", "substrate": "cBN(110)"}, "interface": "Sb(0001) on BN(110) (zinc blende structure)", "metal_structure": "α-arsenic", "model": "A clean film on a clean face, at 0 K. It is strained to a common cell with at least six of its atoms to a layer, and never to a smaller one or a multiple of that, even where the two lattices match, so it usually meets the face at many different sites. The work of adhesion is the work to part them, or twice the metal's surface energy if that is less. The contact angle follows from it by the Young–Dupré equation.", "method": "r²SCAN+rVV10 with PAW, in the DFT code. The learned potential PET-MAD searched for the face's reconstruction and the film's placing, and DFT relaxed the lowest that it found, with the ceramic's lower half held and the film's outer layers rigid. There is no dipole correction. The metal's surface energy is for the film's own strain, by r²SCAN+rVV10, with its own PAW datasets and a smooth cutoff centred on 300 eV. The crystal was strained in the plane as the film is, and its planes' spacing was relaxed. A slab of eight such planes, with one cell in the plane and so no room to reconstruct, was relaxed along its normal, and counted from that crystal. Left free, its planes had moved sideways by under 0.5 Å. With no strain that method gives 0.29 J/m², against 0.30 at 450 eV in the DFT code. Each material's crystal and the ceramic's surface energy were calculated once beforehand, and aren't among this design's timed runs. The crystals are from the DFT code, and a surface energy whose method isn't given above is from the DFT code.", "check_against_measurements": {"summary": "This method failed its check. The work of adhesion was compared with published wetting, mostly read at second hand. Nearly all is of liquid drops, whose works were divided by 0.78, the median ratio of the liquids' measured tensions to the calculated surface energies. On 27 pairs, changes were 0.65 J/m² off, where 0.45 was allowed and predicting none gives 0.61, and the values were 0.7 J/m² too high on average, perhaps because the measured faces were oxidised. Changes of metal on one crystal were 0.44 off, against 0.70, and changes of crystal 0.92, against 0.36. The angle was not scored, and the height and the barrier are unchecked. Only six of the listed crystals were compared, and no film of Sb, Bi or a compound.", "properties": {}}, "caution": "Some of these results are doubtful; see the notes after them.", "work_of_adhesion_J_per_m2": 0.28, "work_to_part_J_per_m2": 0.28, "work_to_part_before_sides_relax_J_per_m2": 0.28, "work_to_part_by_PET_MAD_J_per_m2": 0.13, "given_back_as_sides_relax_J_per_m2": {"film": 0.0, "ceramic": 0.0}, "contact_angle_degrees": 81, "metal_surface_energy_J_per_m2": 0.24, "ceramic_surface_energy_mean_of_both_faces_J_per_m2": 3.31, "first_layer_above_highest_ceramic_atom_angstrom": 3.35, "first_layer_to_nearest_ceramic_atom": {"Sb–B": {"least_angstrom": 3.56, "mean_angstrom": 3.78, "film_atoms": 6, "film_atoms_near_the_least": 5, "near_means_within_angstrom": 0.35}, "Sb–N": {"least_angstrom": 3.46, "mean_angstrom": 3.6, "film_atoms": 6, "film_atoms_near_the_least": 6, "near_means_within_angstrom": 0.35}}, "in_the_top_angstrom_of_a_cell_of_the_bare_face": "1 N and 1 B", "area_angstrom2": 92.0, "film_principal_strains": [-0.0179, -0.0377], "angle_as_laid_between_film_shortest_in_plane_bond_and_face_shortest_repeat_degrees": 25.2, "k_mesh": [3, 3, 1], "electron_barrier_with_HSE06_edges_eV": 1.98, "ceramic_HSE06_gap_on_its_mesh_eV": 5.79, "barrier_range_over_the_middle_atoms_eV": 0.28, "barrier_definition": "The bulk's HSE06 conduction edge, lined up on the electrostatic potential at the slab's middle atoms, less the slab's r²SCAN+rVV10 Fermi level. The range is the span of those atoms' line-ups. That span is between single sites of a thin, relaxed slab, and isn't the mean's error. In 173 test designs the innermost atoms alone moved the mean by at most about 0.25 eV.", "crystals": ["Sb is indexed in R-3m, with a = 4.328 Å, c = 11.344 Å, as DFT relaxed it. It started from the Crystallography Open Database's entry 9009655, which PET-MAD relaxed first."], "structure_relaxed_by_PET_MAD": {"cell_angstrom": [[-7.651, 3.607, 0.0], [-2.55, -10.82, 0.0], [0.0, 0.0, 31.393]], "elements": ["B", "B", "B", "B", "B", "B", "B", "B", "B", "B", "N", "N", "N", "N", "N", "N", "N", "N", "N", "N", "B", "B", "B", "B", "B", "B", "B", "B", "B", "B", "N", "N", "N", "N", "N", "N", "N", "N", "N", "N", "B", "B", "B", "B", "B", "B", "B", "B", "B", "B", "N", "N", "N", "N", "N", "N", "N", "N", "N", "N", "B", "B", "B", "B", "B", "B", "B", "B", "B", "B", "N", "N", "N", "N", "N", "N", "N", "N", "N", "N", "B", "B", "B", "B", "B", "B", "B", "B", "B", "B", "N", "N", "N", "N", "N", "N", "N", "N", "N", "N", "B", "B", "B", "B", "B", "B", "B", "B", "B", "B", "N", "N", "N", "N", "N", "N", "N", "N", "N", "N", "B", "B", "B", "B", "B", "B", "B", "B", "B", "B", "N", "N", "N", "N", "N", "N", "N", "N", "N", "N", "Sb", "Sb", "Sb", "Sb", "Sb", "Sb", "Sb", "Sb", "Sb", "Sb", "Sb", "Sb", "Sb", "Sb", "Sb", "Sb", "Sb", "Sb", "Sb", "Sb", "Sb", "Sb", "Sb", "Sb", "Sb", "Sb", "Sb", "Sb", "Sb", "Sb", "Sb", "Sb", "Sb", "Sb", "Sb", "Sb"], "positions_angstrom": [[-6.375, -5.598, 5.712], [-6.375, -1.991, 5.712], [-6.375, 1.615, 5.712], [-3.825, -5.598, 5.712], [-3.825, -1.991, 5.712], [-3.825, 1.615, 5.712], [-8.925, -1.991, 5.712], [-1.275, -1.991, 5.712], [-3.825, -9.204, 5.712], [-8.925, -5.598, 5.712], [-7.65, -6.26, 5.5], [-7.65, -2.654, 5.5], [-7.65, 0.953, 5.5], [-5.1, -6.26, 5.5], [-5.1, -2.654, 5.5], [-5.1, 0.953, 5.5], [-2.55, -6.26, 5.5], [-2.55, -2.654, 5.5], [-2.55, 0.953, 5.5], [-2.55, -9.867, 5.5], [-7.651, -7.226, 6.72], [-7.651, -3.619, 6.72], [-7.651, -0.013, 6.72], [-5.1, -7.226, 6.72], [-5.1, -3.619, 6.72], [-5.1, -0.013, 6.72], [-2.55, -7.226, 6.72], [-2.55, -3.619, 6.72], [-2.55, -0.013, 6.72], [-7.651, 3.594, 6.72], [-6.375, -4.495, 6.745], [-6.375, -0.888, 6.745], [-6.375, 2.718, 6.745], [-3.825, -4.495, 6.745], [-3.825, -0.888, 6.745], [-6.375, -8.102, 6.745], [-1.275, -4.495, 6.745], [-1.275, -0.888, 6.745], [-3.825, -8.102, 6.745], [-8.926, -4.495, 6.745], [-6.376, -5.42, 8.065], [-6.376, -1.813, 8.065], [-6.376, 1.793, 8.065], [-3.825, -5.42, 8.065], [-3.825, -1.813, 8.065], [-3.825, 1.793, 8.065], [-8.926, -1.813, 8.065], [-1.275, -1.813, 8.065], [-3.825, -9.027, 8.065], [-8.926, -5.42, 8.065], [-7.651, -6.318, 8.053], [-7.651, -2.712, 8.053], [-7.651, 0.895, 8.053], [-5.1, -6.318, 8.053], [-5.1, -2.712, 8.053], [-5.1, 0.895, 8.053], [-2.55, -6.318, 8.053], [-2.55, -2.712, 8.053], [-2.55, 0.895, 8.053], [-2.55, -9.925, 8.053], [-7.651, -7.213, 9.327], [-7.651, -3.607, 9.327], [-7.651, -0.0, 9.327], [-5.101, -7.213, 9.327], [-5.101, -3.607, 9.327], [-5.101, 0.0, 9.327], [-2.55, -7.213, 9.327], [-2.55, -3.607, 9.327], [-2.55, 0.0, 9.327], [0.0, 0.0, 9.327], [-6.376, -4.508, 9.327], [-6.376, -0.902, 9.327], [-6.376, 2.705, 9.327], [-3.826, -4.508, 9.327], [-3.826, -0.902, 9.327], [-6.376, -8.115, 9.327], [-1.275, -4.508, 9.327], [-1.275, -0.902, 9.327], [-3.826, -8.115, 9.327], [-8.926, -4.508, 9.327], [-6.376, -5.415, 10.583], [-6.376, -1.808, 10.584], [-6.376, 1.798, 10.583], [-3.826, -5.415, 10.583], [-3.826, -1.809, 10.582], [-3.826, 1.798, 10.582], [-8.926, -1.808, 10.582], [-1.275, -1.809, 10.582], [-3.826, -9.022, 10.582], [-8.926, -5.415, 10.583], [-7.651, -6.313, 10.605], [-7.651, -2.707, 10.606], [-7.651, 0.9, 10.606], [-5.101, -6.313, 10.606], [-5.101, -2.707, 10.608], [-5.101, 0.9, 10.606], [-2.551, -6.313, 10.605], [-2.551, -2.707, 10.604], [-2.551, 0.9, 10.604], [-2.551, -9.92, 10.606], [-7.652, -7.215, 11.918], [-7.651, -3.609, 11.919], [-7.65, -0.002, 11.92], [-5.1, -7.215, 11.918], [-5.101, -3.609, 11.921], [-5.102, -0.002, 11.92], [-2.55, -7.214, 11.918], [-2.55, -3.608, 11.917], [-2.55, -0.002, 11.917], [-7.651, 3.606, 11.919], [-6.375, -4.488, 11.915], [-6.375, -0.882, 11.916], [-6.376, 2.727, 11.914], [-3.826, -4.486, 11.914], [-3.826, -0.881, 11.913], [-6.376, -8.094, 11.913], [-1.274, -4.487, 11.913], [-1.274, -0.88, 11.913], [-3.825, -8.092, 11.913], [-8.926, -4.487, 11.913], [-6.375, -5.593, 12.937], [-6.375, -1.986, 12.94], [-6.376, 1.622, 12.936], [-3.825, -5.593, 12.935], [-3.825, -1.988, 12.932], [-3.825, 1.621, 12.931], [-8.924, -1.989, 12.931], [-1.273, -1.987, 12.932], [-3.825, -9.2, 12.932], [-8.926, -5.594, 12.934], [-7.652, -6.255, 13.16], [-7.651, -2.651, 13.162], [-7.65, 0.96, 13.163], [-5.099, -6.255, 13.163], [-5.1, -2.648, 13.169], [-5.1, 0.961, 13.162], [-2.549, -6.251, 13.161], [-2.549, -2.646, 13.159], [-2.55, 0.96, 13.159], [-2.551, -9.858, 13.164], [-6.882, -1.334, 16.455], [-10.72, 0.46, 16.437], [-10.292, -3.762, 16.43], [-9.854, -7.954, 16.443], [-14.11, -1.924, 16.442], [-13.686, -6.151, 16.482], [-7.883, -3.552, 18.007], [-11.691, -1.761, 18.008], [-11.255, -5.965, 18.027], [-8.296, 0.655, 18.009], [-15.104, -4.142, 18.02], [-12.128, 2.442, 18.032], [-5.853, 0.804, 20.601], [-9.678, 2.607, 20.601], [-9.253, -1.6, 20.601], [-8.828, -5.808, 20.601], [-13.079, 0.203, 20.601], [-12.654, -4.005, 20.601], [-6.845, -1.4, 22.112], [-10.67, 0.403, 22.112], [-10.245, -3.804, 22.112], [-9.82, -8.012, 22.112], [-14.071, -2.001, 22.112], [-13.646, -6.209, 22.112], [-7.837, -3.604, 24.383], [-11.662, -1.801, 24.383], [-11.237, -6.009, 24.383], [-8.262, 0.604, 24.383], [-15.062, -4.205, 24.383], [-12.087, 2.407, 24.383], [-5.853, 0.804, 25.893], [-9.678, 2.607, 25.893], [-9.253, -1.6, 25.893], [-8.828, -5.808, 25.893], [-13.079, 0.203, 25.893], [-12.654, -4.005, 25.893]]}, "structure_relaxed_by_DFT": {"cell_angstrom": [[-7.651, 3.607, 0.0], [-2.55, -10.82, 0.0], [0.0, 0.0, 31.393]], "elements": ["B", "B", "B", "B", "B", "B", "B", "B", "B", "B", "N", "N", "N", "N", "N", "N", "N", "N", "N", "N", "B", "B", "B", "B", "B", "B", "B", "B", "B", "B", "N", "N", "N", "N", "N", "N", "N", "N", "N", "N", "B", "B", "B", "B", "B", "B", "B", "B", "B", "B", "N", "N", "N", "N", "N", "N", "N", "N", "N", "N", "B", "B", "B", "B", "B", "B", "B", "B", "B", "B", "N", "N", "N", "N", "N", "N", "N", "N", "N", "N", "B", "B", "B", "B", "B", "B", "B", "B", "B", "B", "N", "N", "N", "N", "N", "N", "N", "N", "N", "N", "B", "B", "B", "B", "B", "B", "B", "B", "B", "B", "N", "N", "N", "N", "N", "N", "N", "N", "N", "N", "B", "B", "B", "B", "B", "B", "B", "B", "B", "B", "N", "N", "N", "N", "N", "N", "N", "N", "N", "N", "Sb", "Sb", "Sb", "Sb", "Sb", "Sb", "Sb", "Sb", "Sb", "Sb", "Sb", "Sb", "Sb", "Sb", "Sb", "Sb", "Sb", "Sb", "Sb", "Sb", "Sb", "Sb", "Sb", "Sb", "Sb", "Sb", "Sb", "Sb", "Sb", "Sb", "Sb", "Sb", "Sb", "Sb", "Sb", "Sb"], "positions_angstrom": [[-6.375, -5.598, 5.712], [-6.375, -1.991, 5.712], [-6.375, 1.615, 5.712], [-3.825, -5.598, 5.712], [-3.825, -1.991, 5.712], [-3.825, 1.615, 5.712], [-8.925, -1.991, 5.712], [-1.275, -1.991, 5.712], [-3.825, -9.204, 5.712], [-8.925, -5.598, 5.712], [-7.65, -6.26, 5.5], [-7.65, -2.654, 5.5], [-7.65, 0.953, 5.5], [-5.1, -6.26, 5.5], [-5.1, -2.654, 5.5], [-5.1, 0.953, 5.5], [-2.55, -6.26, 5.5], [-2.55, -2.654, 5.5], [-2.55, 0.953, 5.5], [-2.55, -9.867, 5.5], [-7.651, -7.226, 6.72], [-7.651, -3.619, 6.72], [-7.651, -0.013, 6.72], [-5.1, -7.226, 6.72], [-5.1, -3.619, 6.72], [-5.1, -0.013, 6.72], [-2.55, -7.226, 6.72], [-2.55, -3.619, 6.72], [-2.55, -0.013, 6.72], [-7.651, 3.594, 6.72], [-6.375, -4.495, 6.745], [-6.375, -0.888, 6.745], [-6.375, 2.718, 6.745], [-3.825, -4.495, 6.745], [-3.825, -0.888, 6.745], [-6.375, -8.102, 6.745], [-1.275, -4.495, 6.745], [-1.275, -0.888, 6.745], [-3.825, -8.102, 6.745], [-8.926, -4.495, 6.745], [-6.376, -5.42, 8.065], [-6.376, -1.813, 8.065], [-6.376, 1.793, 8.065], [-3.825, -5.42, 8.065], [-3.825, -1.813, 8.065], [-3.825, 1.793, 8.065], [-8.926, -1.813, 8.065], [-1.275, -1.813, 8.065], [-3.825, -9.027, 8.065], [-8.926, -5.42, 8.065], [-7.651, -6.318, 8.053], [-7.651, -2.712, 8.053], [-7.651, 0.895, 8.053], [-5.1, -6.318, 8.053], [-5.1, -2.712, 8.053], [-5.1, 0.895, 8.053], [-2.55, -6.318, 8.053], [-2.55, -2.712, 8.053], [-2.55, 0.895, 8.053], [-2.55, -9.925, 8.053], [-7.651, -7.213, 9.327], [-7.651, -3.607, 9.327], [-7.651, 0.0, 9.327], [-5.101, -7.213, 9.327], [-5.101, -3.607, 9.327], [-5.101, 0.0, 9.327], [-2.55, -7.213, 9.327], [-2.55, -3.607, 9.327], [-2.55, 0.0, 9.327], [0.0, 0.0, 9.327], [-6.376, -4.508, 9.327], [-6.376, -0.902, 9.327], [-6.376, 2.705, 9.327], [-3.826, -4.508, 9.327], [-3.826, -0.902, 9.327], [-6.376, -8.115, 9.327], [-1.275, -4.508, 9.327], [-1.275, -0.902, 9.327], [-3.826, -8.115, 9.327], [-8.926, -4.508, 9.327], [-6.376, -5.42, 10.592], [-6.376, -1.813, 10.593], [-6.376, 1.793, 10.592], [-3.826, -5.42, 10.59], [-3.826, -1.813, 10.59], [-3.826, 1.793, 10.591], [-8.926, -1.814, 10.59], [-1.274, -1.814, 10.59], [-3.825, -9.027, 10.59], [-8.926, -5.42, 10.59], [-7.651, -6.318, 10.602], [-7.65, -2.712, 10.602], [-7.65, 0.895, 10.602], [-5.101, -6.318, 10.602], [-5.101, -2.711, 10.603], [-5.101, 0.895, 10.603], [-2.55, -6.318, 10.601], [-2.55, -2.711, 10.6], [-2.55, 0.895, 10.601], [-2.55, -9.925, 10.602], [-7.652, -7.226, 11.934], [-7.651, -3.62, 11.934], [-7.65, -0.013, 11.934], [-5.1, -7.225, 11.934], [-5.101, -3.618, 11.936], [-5.102, -0.012, 11.936], [-2.55, -7.225, 11.933], [-2.55, -3.618, 11.931], [-2.549, -0.012, 11.931], [-7.65, 3.595, 11.934], [-6.376, -4.496, 11.913], [-6.376, -0.89, 11.913], [-6.376, 2.717, 11.911], [-3.826, -4.494, 11.909], [-3.826, -0.887, 11.909], [-6.376, -8.102, 11.91], [-1.274, -4.495, 11.908], [-1.274, -0.888, 11.908], [-3.825, -8.101, 11.909], [-8.926, -4.496, 11.909], [-6.376, -5.594, 12.956], [-6.377, -1.986, 12.959], [-6.377, 1.619, 12.952], [-3.826, -5.594, 12.942], [-3.826, -1.988, 12.942], [-3.825, 1.618, 12.946], [-8.925, -1.989, 12.941], [-1.274, -1.988, 12.941], [-3.825, -9.201, 12.943], [-8.926, -5.596, 12.944], [-7.653, -6.264, 13.155], [-7.654, -2.658, 13.154], [-7.653, 0.951, 13.154], [-5.098, -6.263, 13.156], [-5.099, -2.653, 13.16], [-5.101, 0.953, 13.158], [-2.55, -6.256, 13.148], [-2.549, -2.651, 13.146], [-2.548, 0.951, 13.149], [-2.551, -9.865, 13.153], [-6.87, -1.323, 16.487], [-10.71, 0.441, 16.528], [-10.288, -3.769, 16.503], [-9.858, -7.956, 16.486], [-14.097, -1.92, 16.511], [-13.681, -6.144, 16.534], [-7.864, -3.538, 18.048], [-11.691, -1.772, 18.083], [-11.258, -5.974, 18.076], [-8.28, 0.654, 18.058], [-15.1, -4.141, 18.062], [-12.123, 2.451, 18.076], [-5.858, 0.804, 20.5], [-9.683, 2.607, 20.5], [-9.258, -1.601, 20.5], [-8.833, -5.808, 20.5], [-13.084, 0.203, 20.5], [-12.658, -4.005, 20.5], [-6.85, -1.4, 22.01], [-10.675, 0.403, 22.01], [-10.25, -3.805, 22.01], [-9.825, -8.012, 22.01], [-14.075, -2.001, 22.01], [-13.65, -6.209, 22.01], [-7.841, -3.604, 24.281], [-11.667, -1.801, 24.281], [-11.242, -6.009, 24.281], [-8.266, 0.604, 24.281], [-15.067, -4.205, 24.281], [-12.092, 2.407, 24.281], [-5.858, 0.804, 25.791], [-9.683, 2.607, 25.791], [-9.258, -1.601, 25.791], [-8.833, -5.808, 25.791], [-13.084, 0.203, 25.791], [-12.658, -4.005, 25.791]]}, "notes_on_the_results": {"warnings": ["To fit the cell, the film's area is reduced by over 5%. The metal's surface energy is that strained film's. The comparison with measurements used unstrained ones, so it doesn't test this one.", "The work to part, the contact angle and any cap on the work of adhesion are the strained film's too. A thick film or a drop would shed the strain, and its values would need a less strained cell."]}, "run_times": ["search of a film's placings with PET-MAD (176 atoms): 130 s on 16 vCPUs (AMD EPYC).", "r²SCAN+rVV10 relaxation of a slab, 5 runs (36 to 176 atoms): 42 to 412 s each on 16 vCPUs (AMD EPYC, Intel Xeon).", "r²SCAN+rVV10 relaxation of a joined cell (176 atoms): 291 s on 16 vCPUs (AMD EPYC).", "r²SCAN+rVV10 relaxation of a bare slab, 2 runs (140 atoms): 90 to 111 s each on 16 vCPUs (AMD EPYC, Intel Xeon).", "r²SCAN+rVV10 relaxation of a bare film in the DFT code, 2 runs (36 atoms): 35 to 54 s each on 16 vCPUs (AMD EPYC).", "r²SCAN+rVV10 single point of a crystal (2 atoms): 5 s on 16 vCPUs (Intel Xeon).", "HSE06 single point of a crystal (2 atoms): 9 s on 16 vCPUs (Intel Xeon).", "r²SCAN+rVV10 single point of a joined cell (176 atoms): 54 s on 16 vCPUs (AMD EPYC).", "r²SCAN+rVV10 relaxation of a metal's crystal and slab, 4 runs (2 to 8 atoms): 15 to 44 s each on 16 vCPUs (AMD EPYC, Intel Xeon)."]}